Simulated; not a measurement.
{"material": "amorphous B₄₇N₄₁H₁₂ at 2.816 g/cm³", "nominal_atomic_percent": {"B": 47.0, "H": 12.0, "N": 41.0}, "how_its_cells_were_made": "Learned potentials (NEPs) cooled 6 melts of about 109 atoms (starting temperature 4000 K) at 8.8 to 560 K/ps, at the stated density. Of several coolings of each, the amorphous one of lowest energy was annealed by the learned potential PET-MAD. The amorphous ones were 4 from NEP89. VASP, in r²SCAN+rVV10 without spin, then relaxed each glass's atoms at 0 K. Springs hindered gas molecules from forming while it was hot. The density is an input. So fast a quench leaves far more dangling bonds than a real film has, and the composition may really crystallise or unmix.", "cell": "Number 4 of 4. One cell's values scatter about the glass's.", "atoms_in_the_cell": {"B": 52, "H": 13, "N": 45}, "structure": {"method": "A learned potential's quench, last relaxed in r²SCAN+rVV10 by our DFT code.", "cubic_cell_side_angstrom": 8.925, "positions_angstrom": {"B": [[1.03, 5.68, 2.43], [6.21, 0.79, 2.37], [1.25, 3.47, 1.68], [7.42, 0.99, 3.46], [3.78, 6.1, 8.78], [3.17, 7.49, 6.67], [1.53, 8.89, 7.76], [5.29, 8.52, 7.38], [6.11, 1.14, 0.08], [0.86, 7.66, 5.64], [5.96, 7.49, 3.28], [6.24, 4.75, 6.02], [7.17, 3.68, 3.95], [6.7, 3.33, 1.25], [3.28, 2.19, 4.64], [4.95, 5.44, 1.98], [7.02, 8.62, 5.11], [6.61, 0.61, 7.28], [7.5, 6.99, 5.76], [5.44, 5.73, 3.54], [3.75, 0.06, 2.84], [2.79, 6.56, 4.15], [8.43, 0.04, 0.44], [8.88, 5.06, 6.64], [6.22, 5.81, 0.44], [4.27, 4.29, 0.44], [8.07, 8.11, 3.99], [3.22, 1.18, 6.75], [4.46, 0.08, 5.02], [1.43, 8.04, 2.91], [1.69, 5.13, 8.27], [0.12, 2.55, 8.74], [8.59, 0.62, 2.07], [3.29, 3.62, 2.85], [3.9, 4.82, 7.46], [7.48, 3.0, 7.67], [4.4, 2.13, 1.37], [4.94, 2.76, 7.51], [8.79, 0.98, 6.59], [2.03, 1.62, 1.9], [5.04, 8.0, 0.98], [0.79, 4.64, 4.4], [8.53, 4.88, 0.4], [5.5, 6.84, 7.23], [1.33, 7.21, 0.57], [3.44, 0.31, 0.25], [2.58, 2.62, 8.56], [8.11, 6.86, 1.84], [0.44, 0.77, 3.83], [5.34, 6.75, 4.92], [1.99, 3.44, 6.32], [4.53, 4.4, 4.86]], "H": [[4.36, 2.84, 2.36], [6.24, 6.14, 8.06], [7.86, 3.55, 5.8], [7.15, 3.6, 2.32], [8.04, 5.34, 3.51], [7.15, 1.65, 5.55], [2.03, 6.02, 5.93], [4.37, 1.88, 6.91], [2.41, 7.85, 7.61], [3.0, 8.16, 0.46], [5.93, 2.2, 4.2], [0.54, 1.72, 4.53], [2.89, 5.39, 1.75]], "N": [[2.62, 1.08, 8.08], [6.22, 2.11, 7.78], [0.77, 8.34, 8.89], [2.51, 4.0, 7.61], [0.72, 7.01, 1.93], [0.33, 5.11, 8.05], [4.91, 4.08, 6.65], [7.51, 4.12, 6.56], [3.96, 8.81, 6.38], [6.22, 6.27, 6.02], [7.42, 7.39, 2.95], [1.68, 5.54, 3.67], [6.02, 4.53, 4.42], [7.42, 0.75, 6.05], [8.37, 4.47, 3.91], [7.85, 3.43, 0.21], [1.36, 2.5, 0.58], [2.56, 2.15, 5.85], [5.71, 4.47, 0.88], [7.58, 6.02, 0.86], [8.77, 2.16, 7.43], [1.03, 4.28, 5.75], [2.87, 7.75, 3.11], [4.02, 2.87, 0.07], [2.31, 6.18, 0.08], [3.39, 1.01, 1.62], [5.3, 8.49, 2.31], [5.6, 8.18, 4.68], [3.7, 3.49, 4.21], [4.92, 0.07, 8.84], [6.95, 2.27, 4.14], [5.93, 1.87, 1.39], [2.05, 2.88, 2.68], [4.17, 5.9, 4.55], [8.73, 6.52, 6.02], [4.89, 6.57, 0.85], [3.62, 4.71, 1.85], [0.58, 8.21, 4.21], [0.59, 4.66, 1.56], [1.08, 0.61, 2.47], [7.29, 0.3, 8.65], [0.84, 8.92, 6.51], [3.94, 0.98, 4.08], [2.24, 6.97, 5.62], [4.04, 6.37, 7.31]]}}, "density": {"method": "It's an input.", "g_per_cm3": 2.82}, "pressure": {"method": "The static pressure at that density, in r²SCAN+rVV10 by our DFT code.", "known_error": "It was within 1.5 GPa of VASP's in 19 films. It depends on the quench, and isn't a prediction of a deposited film's stress.", "caution": "Some of these results are doubtful; see the notes after them.", "gpa": 12.8, "notes_on_the_results": {"caution": ["At this density the quenched network is strongly compressed, so the values below aren't those of a film that is free of stress."]}}, "thermal_conductivity": {"method": "Calculated by the harmonic theory of Allen and Feldman, in r²SCAN+rVV10 without spin, by our plane-wave PAW DFT code. That relaxed the cell's atoms again at its volume, to 0.003 eV/Å, and found its force constants by perturbation theory, at 500 eV and the k-point (¼, ¼, ¼). They were interpolated to 4×4×4 wavevectors, with the long-ranged forces of the Born charges. A mode's diffusivity sums its couplings to the others by the heat flux, and we gave that sum's delta function a Gaussian's standard deviation of 2.4 meV, which is four spacings of the lower half of the modes. The modes have Bose–Einstein statistics, and the structure is frozen at every temperature. Anharmonicity, the long free paths of sound waves, any electrons' heat and a film's interfaces are left out.", "known_error": "It failed its check, and can read far too low. For 17 films of silicon nitride, silicon and carbon at room temperature, it gave a median 0.7 of the measured value, and 0.4 to 1.0 for eight in ten. It told them apart no better than one constant does. Hydrogenated silicon came out at a third of the measured value, and a bulk diamond-like carbon at under a tenth. Three carbon films read 0.8 to 1.5 at room temperature, and 0.4 to 0.9 at 100 K.", "cautions": ["Some of these results are doubtful; see the notes after them."], "at_300_k_w_per_m_k": 1.89, "along_x_y_and_z_at_300_k_w_per_m_k": [2.02, 1.88, 1.78], "by_temperature_w_per_m_k": {"100 K": 0.458, "150 K": 0.86, "200 K": 1.25, "250 K": 1.6, "300 K": 1.89, "400 K": 2.33, "500 K": 2.61, "600 K": 2.81}, "notes_on_the_results": {"cautions": ["In this cell, halving or doubling the Gaussian changes the value at 300 K by 11%.", "In this cell, halving or doubling the Gaussian changes the value at 100 K by 35%."]}}, "dielectric_response": {"method": "Perturbation theory in r²SCAN+rVV10 by our DFT code, on a shifted 2×2×2 mesh, with the ions' part from the harmonic modes at Γ. One soft mode can dominate that part in a cell.", "known_error": "These weren't checked against measurements, and defect levels in a quenched cell's gap can inflate them. In 16 cells the electronic constant was a median 7% above that of a method in VASP, and the static one 11%.", "electronic_dielectric_constant": 5.07, "static_dielectric_constant": 8.73, "mean_born_charges_e": {"B": 1.86, "H": -0.08, "N": -2.13}}, "notes_on_the_results": {"remarks": ["2 of the 6 melts ended with crystallites or stacked layers, and are left out."]}, "run_times": ["r²SCAN+rVV10 relaxation, perturbation theory with a field and Allen–Feldman sums in our DFT code (110 atoms): 451 s on 16 vCPUs (AMD EPYC)."]}